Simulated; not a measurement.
{"formula": "Ti3NiPt2Ga2Al", "space_group": "Amm2", "property": "magnetic ground state among collinear orders", "method": {"name": "r²SCAN", "program": "dft", "known_error": "On metals with no moment on V to Ni or in an f shell in our tests, it told rightly whether a magnet has a net moment or is an antiferromagnet in 4 of 7, gave moments to 7 of 18 that have no magnetic order, and made weak magnets' moments several times too large. Its competing phases and elements may have used any of our builds. Put on one zero, their energies agreed within 0.13 meV per atom in nine of ten, but about one magnetic run in fifty ended in another state."}, "notes": ["The moments are spins alone, and a site's is that within a sphere whose radius is about 0.4 of its atom's shortest bond.", "A label such as Ti1 counts that element's sites, in the structure's order.", "The values with spin–orbit coupling rest on a further run, with no atom moved and the spins started along c. All the others leave it out.", "r²SCAN can give a metal moments that are too large, or that the real one lacks, and can choose the wrong order."], "caution": "Some of these results are doubtful; see the notes after them.", "values": {"magnetic_order": "antiferromagnetic", "kind_of_order_is_decided_in_this_method": false, "net_moment_μB_per_formula_unit": 0.0, "site_moments_μB": {"Ti1": [0.4, -0.4], "Ti2": [0.4, -0.4]}, "with_spin_orbit": {"sizes_of_spin_moments_μB": {"Ti": 0.41}}, "without_it_on_the_same_k_points": {"sizes_of_spin_moments_μB": {"Ti": 0.42}}, "list_of_orders": [{"order": "spins opposed in none of the Ti2–Ti2 pairs at 3.85 Å and all of the Ti1–Ti2 pairs at 3.85 Å", "energy_meV_per_magnetic_atom": 0}, {"order": "the ground state's order (spins opposed in all of the Ti2–Ti2 pairs at 3.85 Å and none of the Ti1–Ti2 pairs at 3.85 Å)", "energy_meV_per_magnetic_atom": 0.2}, {"order": "spins opposed in half of the Ti2–Ti2 pairs at 3.85 Å and all of the Ti1–Ti2 pairs at 3.85 Å", "energy_meV_per_magnetic_atom": 0.4}]}, "structure": {"cell": {"a": 3.04, "b": 12.381, "c": 7.128}, "sites": [["Ti", "2a", 0, 0, 0], ["Ti", "4d", 0, 0.191, 0.4405], ["Ni", "2a", 0, 0, 0.6273], ["Pt", "4e", 0.5, 0.1641, 0.1295], ["Ga", "4e", 0.5, 0.1354, 0.7597], ["Al", "2b", 0.5, 0, 0.3604]], "relaxed_in": "r²SCAN", "starting_structure": "a calculated one from the Open Quantum Materials Database"}, "ground_state": {"method": "r²SCAN", "program": "dft", "energy_above_hull_meV_per_atom": 0}, "notes_on_the_results": {"notes": ["By their coarse meshes of k-points, the list's energies can be several meV off.", "The magnetic order is undecided, since the lowest states are too close to rank with confidence. One of them has a net moment of 0.5 μB per formula unit, and the values are for another. Spins are parallel out to 3.04 Å, and opposed in all of the Ti2–Ti2 pairs at 3.85 Å and in all of the Ti1–Ti2 pairs at 3.93 Å. The spins form alternating (001) layers, 3.6 Å apart.", "This is the lowest state found from 11 collinear starts. The list's distances and energies, per Ti, are from rougher runs with fewer k-points, on the structure relaxed from parallel spins. With the two compared states relaxed and with the full k-points, this state lies 0.5 meV per Ti below the state that parallel spins led to. The order that is lowest in the list ends 0.5 meV per Ti above this one. Some spins of a parallel start turned over by themselves, so there is no relaxed parallel state to compare with. The list leaves out further states, from +1.0 up."]}}